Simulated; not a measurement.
{"formula": "Y2RhSi3", "space_group": "P6_3/mmc", "property": "phonon-limited electrical resistivity", "method": {"name": "Harmonic phonons and their coupling to the electrons by linear response in r²SCAN, without spin–orbit coupling, and then the Boltzmann equation, whose result our own script scales to the converged plasma energy", "program": "dft", "known_error": "In our tests it gave 0.35 to 1.6 times the measured resistivities of 37 compounds, and typically 0.85 times."}, "notes": ["The mesh of phonons stands for a supercell 16 Å wide. The electrons' smearing of 0.4 eV, with which the phonons were calculated, can hide a weak charge-density wave. For the sums over the Fermi surface, the phonons and their coupling were interpolated onto a much denser mesh.", "The resistivity that is given without an axis is the inverse of the conductivity's mean over directions, the mean free path is a mean too, and the plasma energy a root mean square.", "In our tests on 20 superconductors, λ in r²SCAN was typically 1.5 times the value inferred from experiment."], "structure": {"cell": {"a": 8.139, "c": 7.965}, "sites": [["Y", "2b", 0, 0, 0.25], ["Y", "6h", 0.4927, 0.9854, 0.25], ["Rh", "4f", "1/3", "2/3", 0.5282], ["Si", "12k", 0.1672, 0.3344, 0.5001]], "relaxed_in": "r²SCAN", "starting_structure": "a calculated one from the Materials Project"}, "values": {"resistivity_300K_microohm_cm": 35, "resistivity_by_axis_300K_microohm_cm": {"a": 34, "c": 39}, "resistivity_rise_300K_percent_per_K": 0.38, "resistivity_77K_microohm_cm": 4.4, "resistivity_of_8nm_wire_along_best_of_three_axes_300K_microohm_cm": 65, "current_weighted_mean_free_path_300K_nm": 11, "drude_lifetime_300K_fs": 17, "electronic_thermal_conductivity_by_wiedemann_franz_300K_W_per_m_K": 21, "plasma_energy_eV": 2.9, "plasma_energy_by_axis_eV": {"a": 2.8, "c": 2.9}, "root_mean_square_fermi_speed_1e6_m_per_s": 0.48, "states_of_both_spins_at_fermi_level_per_eV_per_atom": 0.26, "electron_phonon_coupling_lambda": 0.26, "transport_electron_phonon_coupling": 0.26, "phonon_energy_below_which_half_of_the_transport_coupling_lies_meV": 20, "phonon_energy_below_which_half_of_the_resistivity_at_77K_lies_meV": 17}, "ground_state": {"method": "r²SCAN", "program": "dft", "energy_above_hull_meV_per_atom": 0, "magnetic_order": "none"}, "notes_on_the_results": {"notes": ["In μΩ cm, the resistivity is 1207 times the transport coupling, λ_tr, over the square of the plasma energy in eV, times 0.92 for how fully 300 K excites the phonons, and times 0.99 for the rest: the current favours the states that scatter least, and the bands change within kT of the Fermi level. The rise with temperature and the value at 77 K are by Ziman's formula, which at 77 K lay 10 to 80% above the full Boltzmann equation in our tests.", "The wire is a square one along c, the best of three directions at right angles, whose walls scatter every electron diffusely. Wires in other directions may differ: in our two tests on cubic metals, they gave up to 7% more in NiAl, and about twice as much in ReO₃.", "The mean free path isn't scaled to the converged plasma energy, and its convergence with the mesh for the Fermi surface wasn't checked. With an eighth of the points on the mesh for the Fermi surface, the resistivity comes out 2% lower, and changes by up to 2% along single directions, and the wire's differs by 1%. The full mesh's density of states is within 3% of the converged one. The phonons' own mesh wasn't refined."]}, "run_times": {"this_property": ["r²SCAN single point (24 atoms, 3×3×3 k-mesh): 12 s on 4 vCPUs (AMD EPYC).", "r²SCAN single point (24 atoms, 252 k-points): 10 s on 16 vCPUs (AMD EPYC).", "r²SCAN relaxation (24 atoms, 5×5×5 k-mesh, 2 steps): 10 s on 16 vCPUs (AMD EPYC).", "r²SCAN DFPT electron–phonon coupling with its ground state, Boltzmann resistivity and Eliashberg equations (24 atoms, 4×4×4 k-mesh, 2×2×2 q-mesh, 10×10×10 fine k- and q-mesh): 36 min on 60 vCPUs (Intel Xeon).", "Together these used 37 vCPU-hours."]}}